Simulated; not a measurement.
{"formula": "Yb(OH)2Cl", "space_group": "Pnma", "property": "altermagnetism and spin splitting", "method": {"name": "r²SCAN+rVV10", "program": "dft", "known_error": "Its classing of a given order agreed with a second analysis for all 137 antiferromagnets in our tests, so it is as sure as the calculated order and structure."}, "notes": ["These values belong to the calculated collinear order, which may well not be the real one, and another order would have others.", "The values leave out spin–orbit coupling.", "The remaining notes are on the crystal's structure and ground state.", "r²SCAN binds trivalent Yb too weakly, by about 0.6 eV for each Yb atom beyond its usual error, and divalent YbCl₂ by 0.4, in our tests against measurement. It also puts Yb's filled 4f levels too high, which narrows the gap of a compound of divalent Yb or closes it.", "Beside the open 4f shell of trivalent Ce, Eu or Yb, the gap in r²SCAN+rVV10 usually opens at the 4f levels, and was 4 to 8 times too narrow in our tests on five oxides.", "r²SCAN+rVV10 can choose the wrong magnetic order, or give one to a crystal that really has none."], "caution": "The crystal's structure or ground state is in some doubt; see the notes after the results.", "values": {"is_altermagnet": false, "largest_spin_moment_within_a_sphere_μB": 0.94, "best_other_order_less_best_altermagnet_meV_per_magnetic_atom": -1.3}, "structure": {"cell": {"a": 12.559, "b": 3.53, "c": 6.111}, "sites": [["Yb", "4c", 0.0546, 0.25, 0.2485], ["O", "4c", 0.0453, 0.25, 0.6322], ["O", "4c", 0.4185, 0.25, 0.4986], ["H", "4c", 0.1165, 0.25, 0.6937], ["H", "4c", 0.3453, 0.25, 0.4484], ["Cl", "4c", 0.2869, 0.25, 0.8946]], "relaxed_in": "r²SCAN+rVV10", "starting_structure": "a measured one from the Crystallography Open Database"}, "ground_state": {"method": "r²SCAN+rVV10", "program": "dft", "energy_above_hull_meV_per_atom": 0, "magnetic_order": "antiferromagnetic", "kind_of_order_is_decided_in_this_method": false}, "notes_on_the_results": {"notes": ["In the calculated order, spins are parallel out to 3.53 Å, and opposed in all of the Yb–Yb pairs at 3.77 Å and in all at 3.80 Å. The real crystal's pattern can be another.", "It isn't an altermagnet, since an inversion takes one spin's atoms to the other's, which makes the two spins' bands the same at every k-point. Of the orders that were searched, the best altermagnet lies 1.3 meV per Yb higher. That compares the best order of each sort on the structure and k-points of the search's rougher runs, and so leaves out what each gains by relaxing.", "The remaining notes are on the crystal's structure and ground state.", "The magnetic order is undecided, since the lowest states are too close to rank with confidence.", "The gap depends on the order: in r²SCAN+rVV10 and on the same k-points, another state, with a net moment of 0.5 μB per formula unit, has a gap that is 0.07 eV narrower."]}}